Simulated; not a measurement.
{"formula": "MoIr2Al8", "space_group": "Immm", "property": "magnetic moments under pressure", "method": {"name": "r²SCAN, from cells of slightly less and more volume with the shape and atoms relaxed, at 0 K", "program": "dft", "known_error": "In our tests of r²SCAN on three strongly magnetic metals, the net moment's fall with pressure was within 12% of the measured one in two of them, but three times too small in YFe₂, and in 29 crystals whose d ln m/d ln V was 1 or more, another meta-GGA found no magnetic order in half, and typically differed by a factor of two in the rest."}, "notes": ["The values leave out spin–orbit coupling.", "The remaining notes are on the crystal's structure and ground state.", "r²SCAN can give a metal moments that are too large, or that the real one lacks, and can choose the wrong order."], "caution": "The crystal's structure or ground state is in some doubt; see the notes after the results.", "structure": {"cell": {"a": 4.043, "b": 7.453, "c": 11.008}, "sites": [["Mo", "2a", 0, 0, 0], ["Ir", "4i", 0, 0, 0.2987], ["Al", "4h", 0, 0.1876, 0.5], ["Al", "4j", 0.5, 0, 0.1501], ["Al", "8l", 0, 0.2801, 0.1598]], "relaxed_in": "r²SCAN", "starting_structure": "a calculated one from the Alexandria database"}, "values": {"log_moment_slope_with_log_volume": 0.69, "hydrostatic_bulk_modulus_GPa": 159}, "ground_state": {"method": "r²SCAN", "program": "dft", "energy_above_hull_meV_per_atom": 12, "magnetic_order": "ferromagnetic", "kind_of_order_is_decided_in_this_method": false}, "notes_on_the_results": {"notes": ["With 2% less and more volume (steps of 0.02 in ln V), and the shape and atoms relaxed, in the same magnetic order, the pressure changes by +3.32 and −3.05 GPa, which is a bulk modulus of 159 GPa. Each 1% of volume changes a by 0.28%, b by 0.40% and c by 0.31%.", "The integral of the spin density's size, which is 0.06 μB per atom, changes by −1.34% when squeezed and by +1.42% when stretched, so d ln m/d ln V is 0.69. The net moment changes by −0.002 and +0.002 μB per formula unit.", "The remaining notes are on the crystal's structure and ground state.", "The magnetic order is undecided, since the lowest states are too close to rank with confidence."]}, "run_times": {"this_property": ["r²SCAN relaxation in a fixed cell, 8 runs (11 atoms, 540 k-points, spin-polarised): from 13 s (3 steps) to 33 s (5 steps) on 16 vCPUs (AMD EPYC), summing to 3.1 min."]}}